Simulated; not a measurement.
{"formula": "NaNiO2", "space_group": "C2/m", "property": "relaxed structure and ground state", "method": {"name": "rev-vdW-DF2", "program": "VASP 6.6.1", "in_general": "The crystal is relaxed with density functional theory in VASP, a plane-wave PAW code, using rev-vdW-DF2, a nonlocal van der Waals functional, with spin. DFT starts from a learned potential's guess (PET-MAD or PET-OMat) where that lies near the starting structure, and from the starting structure too where the guess goes far. A few collinear magnetic orders are tried wherever a moment survives, and the relaxation keeps the starting symmetry unless such an order lowers it. All this is at 0 K, for perfectly ordered crystals, without zero-point energy, spin–orbit coupling or a Hubbard U. VASP gives the energies, forces and stresses, and our own optimiser moves the atoms and the cell, with the stress corrected for the finite cutoff.", "caveats": ["This functional's exchange is a GGA's, which makes a magnetic insulator's gap far too narrow, or closes it. In our test rev-vdW-DF2 gave NiCl₂ 1.0 eV, where HSE06 gave 4.2.", "The ground state's runs didn't search the filling of the open d or f shell, so a state of lower energy, perhaps with a gap, may have been missed."]}, "notes": ["This functional's exchange is a GGA's, which makes a magnetic insulator's gap far too narrow, or closes it. In our test rev-vdW-DF2 gave NiCl₂ 1.0 eV, where HSE06 gave 4.2."], "caution": "Some of these results are doubtful; see the notes after them.", "values": {"volume_Å3_per_atom": 9.98, "density_g_per_cm3": 4.73, "formation_energy_eV_per_atom": -1.26, "band_gap_eV": 0.0, "magnetic_order": "ferromagnetic", "net_spin_moment_μB_per_formula_unit": 1.0, "largest_atomic_spin_moment_μB": 0.7}, "structure": {"cell": {"a": 5.415, "b": 2.846, "c": 5.552, "beta": 111.14}, "sites": [["Na", "2a", 0, 0, 0], ["Ni", "2d", 0, 0.5, 0.5], ["O", "4i", 0.2126, 0, 0.696]], "relaxed_in": "rev-vdW-DF2", "starting_structure": "a measured one from the Crystallography Open Database", "before_relaxation": {"space_group": "C2/m", "cell": {"a": 5.33, "b": 2.86, "c": 5.59, "beta": 110.5}, "sites": [["Na", "2a", 0, 0, 0], ["Ni", "2d", 0, 0.5, 0.5], ["O", "4i", 0.222, 0, 0.705]]}}, "measured": ["Measured at an unlisted temperature: a = 5.330 Å, b = 2.860 Å, c = 5.590 Å and β = 110.50° (Dyer et al., Journal of the American Chemical Society 76, 1499, 1954; COD 4124638). The relaxed volume is the same. In the measured cell, the relaxed fractional coordinates put every atom within 0.06 Å of its measured place."], "notes_on_the_results": {"notes": ["Relaxed NaNiO₂: space group C2/m, 4 atoms in the primitive cell, 9.98 Å³ per atom, 4.73 g/cm³", "Neighbours: Na has 6 O (4 at 2.32 and 2 at 2.36 Å) [NaO₆ octahedron, angles 76 to 104°]. Ni has 6 O (4 at 1.91 and 2 at 2.20 Å) [NiO₆ octahedron, uneven bonds, angles 83 to 97°]. O has 3 Ni (2 at 1.91 and 1 at 2.20 Å, the nearest two 97° apart) and 3 Na (2 at 2.32 and 1 at 2.36 Å). The shortest Na–Na distance is 2.85 Å, Ni–Ni 2.85 Å and Na–Ni 3.10 Å.", "Formation energy: −1.260 eV per atom, from bcc Na (space group Im-3m), ferromagnetic fcc Ni (space group Fm-3m) and O₂ molecules.", "Magnetism: undecided, since the lowest states are too close to rank with confidence. One has opposed spins and no net moment, and the results here are for another, which is ferromagnetic, with a net moment of 1.00 μB per formula unit (μ₀M = 0.292 T). The moments within atomic spheres, whose radii are about 0.4 of each atom's shortest bond and so grow with it, are Ni 0.70, O 0.12 μB.", "No state is clearly lower than this one, of those found from 13 collinear starts. On the structure relaxed from parallel spins, rougher runs with fewer k-points give the states these energies in meV per Ni, by the share of Ni–Ni pairs that are opposed: none at 2.85 Å, half at 3.06 Å and 2/3 at 5.42 Å, −1.2; none at 2.85 Å, none at 3.06 Å and 2/3 at 5.42 Å, −1.0; none at 2.85 Å, none at 3.06 Å and 1/3 at 5.42 Å, −0.4; parallel, 0; all at 2.85 Å, half at 3.06 Å and 1/3 at 5.42 Å, +4.3. With each relaxed and with the full k-points, the best other state lies 0.9 meV per Ni lower. That is within these runs' error, and here parallel spins are shown. The list leaves out further states, from +0.3 up.", "Band gap (rev-vdW-DF2): none, as the valence and conduction bands overlap, by at least 0.08 eV. The density of states at the Fermi level, averaged over about 0.1 eV, is 0.05 per eV per atom. Its spin polarisation is 99%, in favour of the majority spin. It is a half-metal: the minority spin has a gap of 0.73 eV, with the Fermi level 0.57 eV above the gap's lower edge."]}, "run_times": {"this_calculation": ["VASP, rev-vdW-DF2 single point, 15 runs (light settings): from 18 s (4 atoms, 375 k-points) to 95 s (8 atoms, 200 k-points, spin-polarised) on 16 vCPUs, summing to 12 min.", "VASP, rev-vdW-DF2 single point, 7 runs (16 atoms, spin-polarised): from 91 s (5×5×5 k-mesh, light settings) to 12 min (700 k-points) on 32 vCPUs, summing to 25 min.", "The learned potential PET-OMat, finite-difference Hessian to precondition DFT's relaxation, 4 runs: from 7 s to 10 s (both of those: 4 atoms) on 4 vCPUs (AMD EPYC), summing to 35 s.", "VASP, rev-vdW-DF2 relaxation, 3 runs (4 atoms, spin-polarised): from 96 s (240 k-points, 3 steps) to 15 min (2,800 k-points, 5 steps) on 16 vCPUs, summing to 19 min.", "VASP, rev-vdW-DF2 relaxation (16 atoms, 700 k-points, spin-polarised, 3 steps): 31 min on 32 vCPUs (AMD EPYC).", "VASP, rev-vdW-DF2 single point with band energies (4 atoms, 2,800 k-points, bands at 3,388 k-points, spin-polarised): 13 min on 16 vCPUs (AMD EPYC).", "Together these used 42 vCPU-hours."]}}